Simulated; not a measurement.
{"formula": "Zn2FeTeO6", "space_group": "P1", "property": "electric field gradients and quadrupole couplings", "method": {"name": "r²SCAN+U (U = 2.5 eV on Fe)", "program": "dft", "known_error": "In our tests on 74 crystals, none a known magnet or with a U, 83 quadrupole couplings lay typically 10% from the measured ones, but small ones can be far off, and in four salts with nearly degenerate d orbitals Fe's Mössbauer splittings were mostly 1.6 to 3 times too large."}, "notes": ["The gradients are for atoms at rest. Vzz is the tensor's principal value of largest size. A coupling is the size of eQVzz/h, for the isotope's tabulated quadrupole moment Q (Stone, IAEA, INDC(NDS)-0833, 2021). A site's number counts its element's sites in the structure's order.", "Spin–orbit coupling is left out, which can move the gradients at and beside Te. In our tests it moved some heavy elements' by next to nothing, and Bi's in Bi₂Se₃ by over half.", "The gradients are those of the magnetic state, whose order, uneven filling of the orbitals or slight distortion can give a site a gradient or an asymmetry that the structure's symmetry forbids. Where it makes a site's atoms differ, the largest is given. An NQR line leaves out the hyperfine field of that order, which would split it.", "The remaining notes are on the crystal's structure and ground state.", "In our tests on oxides, the gap in r²SCAN with a U missed measured ones by 0.5 eV on average, and was about as often too wide as too narrow.", "r²SCAN+U can choose the wrong magnetic order, or give one to a crystal that really has none."], "caution": "The crystal's structure or ground state is in some doubt; see the notes after the results.", "values": {"sites": {"Zn1": {"Vzz_1e21_V_per_m2": 4.28, "asymmetry": 0.21, "Vzz_axis": "at 69° to its shortest bond (to O)", "isotope": "67Zn", "quadrupole_coupling_size_MHz": 12.6, "highest_NQR_line_MHz": 3.76}, "Zn2": {"Vzz_1e21_V_per_m2": 7.21, "asymmetry": 0.09, "Vzz_axis": "at 72° to its shortest bond (to O)", "isotope": "67Zn", "quadrupole_coupling_size_MHz": 21.3, "highest_NQR_line_MHz": 6.37}, "Fe": {"Vzz_1e21_V_per_m2": 17.7, "asymmetry": 0.07}, "Te": {"Vzz_1e21_V_per_m2": 3.0, "asymmetry": 0.2}, "O1": {"Vzz_1e21_V_per_m2": 11.7, "asymmetry": 0.47, "isotope": "17O", "quadrupole_coupling_size_MHz": 7.26, "highest_NQR_line_MHz": 2.09}, "O2": {"Vzz_1e21_V_per_m2": 9.66, "asymmetry": 0.62, "isotope": "17O", "quadrupole_coupling_size_MHz": 5.98, "highest_NQR_line_MHz": 1.69}, "O3": {"Vzz_1e21_V_per_m2": 11.4, "asymmetry": 0.5, "isotope": "17O", "quadrupole_coupling_size_MHz": 7.09, "highest_NQR_line_MHz": 2.03}, "O4": {"Vzz_1e21_V_per_m2": 9.31, "asymmetry": 0.62, "isotope": "17O", "quadrupole_coupling_size_MHz": 5.76, "highest_NQR_line_MHz": 1.62}, "O5": {"Vzz_1e21_V_per_m2": 11.0, "asymmetry": 0.5, "isotope": "17O", "quadrupole_coupling_size_MHz": 6.81, "highest_NQR_line_MHz": 1.96}, "O6": {"Vzz_1e21_V_per_m2": 8.98, "asymmetry": 0.66, "isotope": "17O", "quadrupole_coupling_size_MHz": 5.56, "highest_NQR_line_MHz": 1.56}}}, "structure": {"cell": {"a": 5.176, "b": 5.209, "c": 5.504, "alpha": 117.28, "beta": 91.23, "gamma": 119.25}, "sites": [["Zn", "1a", 0, 0, 0], ["Zn", "1a", 0.498, 0.9898, 0.4846], ["Fe", "1a", 0.2803, 0.5524, 0.8333], ["Te", "1a", 0.7881, 0.5673, 0.3566], ["O", "1a", 0.0412, 0.4496, 0.1406], ["O", "1a", 0.1621, 0.0302, 0.6164], ["O", "1a", 0.4153, 0.0996, 0.1469], ["O", "1a", 0.5868, 0.7402, 0.6212], ["O", "1a", 0.6809, 0.7222, 0.135], ["O", "1a", 0.8859, 0.451, 0.6206]], "relaxed_in": "r²SCAN+U (U = 2.5 eV on Fe)", "starting_structure": "a calculated one from the Alexandria database"}, "ground_state": {"method": "r²SCAN+U", "program": "dft", "energy_above_hull_meV_per_atom": 61, "magnetic_order": "antiferromagnetic"}, "notes_on_the_results": {"notes": ["The remaining notes are on the crystal's structure and ground state.", "The electrons with a U may settle in several states, and this is the lowest that a search found in this cell."]}, "run_times": {"this_property": ["r²SCAN+U single point with electric field gradients (20 atoms, 196 k-points, spin-polarised): 86 s on 16 vCPUs (AMD EPYC)."]}}